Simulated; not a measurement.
{"formula": "Hg3SeS2", "space_group": "Cmc2_1", "property": "phonon spectrum", "method": {"name": "harmonic phonons by finite displacements in r²SCAN+rVV10", "program": "Our DFT code for the forces and phonopy 4.13 for the interpolation, with our own scripts for the force constants and sums", "known_error": "In our tests of r²SCAN, 11 of 136 crystals with a measured structure had an imaginary mode, and in 7 crystals whose lowest mode was at 20i to 73i cm⁻¹, VASP's lay within 9 cm⁻¹ of it."}, "notes": ["The force constants are from frozen waves at 6 distinct wavevectors, on a superlattice that is at least 13 Å across. The softest waves were calculated again with more k-points. One further wave was calculated apart, and the interpolation doesn't use it.", "The electrons are smeared by 0.15 eV, which weakens any anomaly that comes from the Fermi surface.", "The k-points can move a metal's low modes far: in our tests a denser mesh raised one by half in one metal, and made a large imaginary one real in another.", "Wavevectors q are in the reciprocal axes of the conventional cell.", "The values leave out spin–orbit coupling."], "caution": "Some of these results are doubtful; see the notes after them.", "structure": {"cell": {"a": 12.68, "b": 7.314, "c": 6.909}, "sites": [["Hg", "4a", 0, 0.1765, 0], ["Hg", "8b", 0.1714, 0.338, 0.4805], ["Se", "4a", 0, 0.1703, 0.613], ["S", "8b", 0.1686, 0.3351, 0.1106]], "relaxed_in": "r²SCAN+rVV10", "starting_structure": "a calculated one from the Alexandria database"}, "values": {"has_imaginary_modes": null, "highest_frequency_cm-1": 279, "optical_frequencies_at_gamma_cm-1": [17, 18, 23, 23, 26, 28, 29, 29, 33, 33, 85, 85, 89, 90, 90, 134, 141, 141, 156, 160, 167, 209, 216, 228, 234, 238, 252, 252, 259, 261, 277, 277, 278], "frequencies_at_zone_boundary_cm-1": {"q = (1, 0, 0)": [11, 16, 20, 23, 23, 24, 24, 25, 26, 28, 32, 32, 66, 67, 84, 87, 92, 94, 143, 152, 159, 165, 166, 171, 206, 216, 239, 246, 247, 249, 256, 260, 262, 263, 274, 279], "q = (1/2, 1/2, 0)": [11, 16, 22, 22, 22, 23, 25, 25, 26, 30, 31, 32, 66, 67, 84, 87, 90, 95, 144, 155, 160, 161, 162, 170, 222, 222, 226, 235, 241, 255, 260, 260, 266, 266, 273, 276], "q = (0, 0, 1/2)": [11, 11, 13, 13, 19, 19, 19, 19, 30, 30, 31, 31, 69, 69, 90, 90, 94, 94, 150, 150, 150, 150, 163, 163, 227, 227, 227, 227, 248, 248, 257, 257, 270, 270, 271, 271], "q = (1, 0, 1/2)": [15, 15, 18, 18, 23, 23, 24, 24, 27, 27, 29, 29, 81, 81, 83, 83, 93, 93, 156, 156, 163, 163, 164, 164, 232, 232, 240, 240, 241, 241, 258, 258, 259, 259, 269, 269], "q = (1/2, 1/2, 1/2)": [16, 16, 18, 18, 22, 22, 25, 25, 27, 27, 29, 29, 82, 82, 83, 83, 94, 94, 157, 157, 159, 159, 168, 168, 232, 232, 240, 240, 242, 242, 250, 250, 266, 266, 268, 268]}, "dispersion_cm-1": {"(ζ, 0, 0)": {"ζ = 0": [0, 0, 0, 17, 18, 23, 23, 26, 28, 29, 29, 33, 33, 85, 85, 89, 90, 90, 134, 141, 141, 156, 160, 167, 209, 216, 228, 234, 238, 252, 252, 259, 261, 277, 277, 278], "ζ = 1/2": [14, 15, 18, 21, 23, 24, 26, 27, 28, 29, 32, 33, 39, 81, 83, 86, 92, 92, 138, 146, 161, 163, 166, 171, 208, 216, 239, 240, 250, 251, 255, 256, 261, 271, 277, 278], "ζ = 1": [11, 16, 20, 23, 23, 24, 24, 25, 26, 28, 32, 32, 66, 67, 84, 87, 92, 94, 143, 152, 159, 165, 166, 171, 206, 216, 239, 246, 247, 249, 256, 260, 262, 263, 274, 279]}, "(0, ζ, 0)": {"ζ = 0": [0, 0, 0, 17, 18, 23, 23, 26, 28, 29, 29, 33, 33, 85, 85, 89, 90, 90, 134, 141, 141, 156, 160, 167, 209, 216, 228, 234, 238, 252, 252, 259, 261, 277, 277, 278], "ζ = 1/2*": [12, 14, 18, 20, 20, 24, 25, 26, 28, 30, 32, 34, 60, 78, 79, 86, 91, 94, 144, 155, 159, 162, 162, 170, 220, 222, 224, 234, 238, 252, 257, 264, 268, 269, 275, 276], "ζ = 1": [11, 16, 20, 23, 23, 24, 24, 25, 26, 28, 32, 32, 66, 67, 84, 87, 92, 94, 143, 152, 159, 165, 166, 171, 206, 216, 239, 246, 247, 249, 256, 260, 262, 263, 274, 279]}, "(0, 0, ζ)": {"ζ = 0": [0, 0, 0, 17, 18, 23, 23, 26, 28, 29, 29, 33, 33, 85, 85, 89, 90, 90, 134, 141, 141, 156, 160, 167, 209, 216, 228, 234, 238, 252, 252, 259, 261, 277, 277, 278], "ζ = 1/4*": [12, 12, 13, 19, 19, 19, 22, 23, 26, 27, 32, 33, 45, 83, 88, 88, 92, 92, 144, 144, 150, 155, 157, 166, 220, 222, 226, 232, 237, 248, 250, 260, 265, 275, 276, 277], "ζ = 1/2": [11, 11, 13, 13, 19, 19, 19, 19, 30, 30, 31, 31, 69, 69, 90, 90, 94, 94, 150, 150, 150, 150, 163, 163, 227, 227, 227, 227, 248, 248, 257, 257, 270, 270, 271, 271]}}, "density_of_states": {"bin_width_cm-1": 20, "percent_of_modes": [10, 23, 1, 3, 12, 0, 0, 9, 7, 0, 2, 10, 10, 12], "percent_imaginary": 0.6}, "mean_frequency_cm-1": null, "zero_point_energy_meV_per_atom": null, "vibrational_entropy_J_per_K_mol_atoms": null, "isochoric_heat_capacity_J_per_K_mol_atoms": null}, "ground_state": {"method": "r²SCAN+rVV10", "program": "our DFT code", "energy_above_hull_meV_per_atom": 40, "magnetic_order": "none"}, "notes_on_the_results": {"notes": ["It isn't settled whether any mode is imaginary. Although no mode is imaginary at the wavevectors that were calculated, the interpolation makes 0.6% of the modes between them imaginary, down to 12i cm⁻¹. Calculated directly at q = (1/3, 1/3, 0), where it gave 9i, the lowest mode is 16 cm⁻¹. At its other dips, calculated directly, the lowest mode is 14 cm⁻¹ at q = (1/2, 0, 0). The interpolation dips at q = (1/4, 1/4, 1/4) too, where there is no direct result.", "The zone's boundary is listed only where a wave doubles the cell. The softest mode there has 90% of its kinetic energy on Hg, and moves the atoms mostly along a. Hg moves furthest.", "The sums over the modes don't count as values, since they need every mode to be real, which is in doubt. With every imaginary mode, which is 0.6% of all, taken as a real one of the same size, the sums over the zone give a mean frequency of 131 cm⁻¹, a zero-point energy of 24.4 meV per atom, and at 298 K an entropy of 48.0 and a heat capacity of 23.7 J/(K·mol of atoms). The lowest gap in the spectrum runs from 95 to 134 cm⁻¹.", "It's calculated as a metal, without LO–TO splitting, so if the real crystal has a gap, the top of each band of modes may be too low.", "The dispersion's lines are in the reciprocal axes of the conventional cell, and run from Γ up to the wave that doubles the primitive cell. A point with * is interpolated, which is least sure for the lowest branches, and can make a real mode imaginary. Here the interpolation may well make the lowest modes too soft.", "The remaining notes are on the crystal's structure and ground state.", "The ground state's bands, in r²SCAN+rVV10, touch or overlap only slightly, and that functional can close a real gap."]}, "run_times": {"this_property": ["Our DFT code, r²SCAN+rVV10 single point, 163 runs: from 21 s (12 atoms, 200 k-points) to 4.4 min (48 atoms, 50 k-points) on 16 vCPUs, summing to 5.6 h.", "phonopy, phonon spectrum and thermal properties from given force constants (12 atoms): 1 s on 4 vCPUs (AMD EPYC).", "phonopy, phonon density of states from given force constants (12 atoms): 2 s on 4 vCPUs (AMD EPYC).", "phonopy, phonon dispersion from given force constants (12 atoms): 2 s on 4 vCPUs (AMD EPYC).", "Together these used 89 vCPU-hours."]}}